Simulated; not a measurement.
{"formula": "Ba2IrGa", "space_group": "R3m", "property": "relaxed structure and formation energy", "method": {"name": "r²SCAN+rVV10", "program": "our DFT code", "known_error": "On layered crystals in our tests, it missed measured formation enthalpies by 0.08 eV per atom and volumes by 1.9% on average. Its competing phases and elements may have used one too. Put on one zero, their energies agreed within 0.13 meV per atom in nine of ten, but about one magnetic run in fifty ended in another state."}, "notes": ["A learned potential took the relaxation's first steps, and DFT finished it. No distortion of lower symmetry was looked for, except any that an order of spins or orbitals brings, so the crystal may be unstable against one.", "The values with spin–orbit coupling rest on a further run, with no atom moved and the spins started along c. All the others leave it out. In our tests on six compounds, our DFT code and VASP differed by 0.01 eV per atom on average in the coupling's effect on the formation energy.", "The hull is built from a list of measured and predicted phases of these elements, in the same method. Most of those were relaxed by a learned potential and then loosely by DFT, which in a few left the potential's cell as it was.", "In our tests the cohesive energies of 22 transition metals missed by 0.4 eV per atom on average, and a compound carries its elements' errors in proportion.", "The states at the Fermi level are averaged over about 0.1 eV.", "A label such as Ba1 counts that element's sites, in the structure's order.", "The formation energy is relative to bcc Ba, fcc Ir and α-Ga.", "Our list of phases has no other structure of this formula, so none was compared."], "caution": "Some of these results are doubtful; see the notes after them.", "structure": {"cell": {"a": 4.382, "c": 26.139}, "sites": [["Ba", "3a", 0, 0, 0], ["Ba", "3a", 0, 0, 0.1659], ["Ir", "3a", 0, 0, 0.4161], ["Ga", "3a", 0, 0, 0.7497]], "relaxed_in": "r²SCAN+rVV10", "before_relaxation": {"source": "a calculated one from the Open Quantum Materials Database", "space_group": "R3m", "cell": {"a": 4.458, "c": 26.142}, "sites": [["Ba", "3a", 0, 0, 0], ["Ba", "3a", 0, 0, 0.1651], ["Ir", "3a", 0, 0, 0.4156], ["Ga", "3a", 0, 0, 0.7492]]}}, "values": {"formation_energy_eV_per_atom": -0.432, "energy_above_hull_meV_per_atom": 0, "cohesive_energy_eV_per_atom": 4.2, "band_gap_eV": 0.0, "states_at_fermi_level_per_eV_per_atom": 0.92, "unenhanced_sommerfeld_coefficient_mJ_per_K2_per_mol_of_atoms": 2.16, "density_g_per_cm3": 6.15, "volume_Å3_per_atom": 36.23, "magnetic_order": "ferromagnetic", "kind_of_order_is_decided_in_this_method": false, "net_moment_μB_per_formula_unit": 0.4, "formation_energy_with_spin_orbit_eV_per_atom": -0.421, "band_gap_with_spin_orbit_eV": 0.0, "states_at_fermi_level_with_spin_orbit_per_eV_per_atom": 0.89, "dimensions_of_bonding": 2, "is_polar": true, "nearest_neighbours_Å": {"Ir–Ga": 2.53, "Ba–Ga": 3.33, "Ba–Ir": 3.33}, "neighbours": {"Ba1": "3 Ir at 3.33 Å and 3 Ga at 3.33 Å", "Ba2": "3 Ga at 3.33 Å and 3 Ir at 3.34 Å", "Ir": "3 Ga at 2.53 Å and 6 Ba (3 at 3.33 and 3 at 3.34 Å)", "Ga": "3 Ir at 2.53 Å and 6 Ba at 3.33 Å"}, "lowest_mixture_of_other_formulas": [{"formula": "BaIrGa", "space_group": "P4/nmm", "share_of_atoms": 0.628, "formation_energy_eV_per_atom": -0.533, "structure_is_from": "Alexandria"}, {"formula": "Ba6Ir", "space_group": "Pnma", "share_of_atoms": 0.285, "formation_energy_eV_per_atom": -0.159, "structure_is_from": "Alexandria"}, {"formula": "Ba8Ga7", "space_group": "P2_13", "share_of_atoms": 0.087, "formation_energy_eV_per_atom": -0.473, "structure_is_from": "the Materials Project"}], "energy_above_that_mixture_meV_per_atom": -10}, "notes_on_the_results": {"notes": ["A first run with spin–orbit coupling lost most or all of the spin moments, or their order. So the values with the coupling are from a repeat from larger moments, which ended with a free energy 1.2 meV per atom lower. The first runs, with the coupling and without it, were on our DFT code, and the repeats on 0.2.0.", "The strongest bonds, judged by their lengths, form layers, and the shortest contact between those is Ba–Ba at 5.05 Å.", "The relaxed crystal is itself among the listed phases, one from OQMD.", "The magnetic order is undecided, since no order with opposed spins was tried. DFT often gives a metal weak moments that the real one lacks, so this one's may not be real."]}, "run_times": {"relaxation_and_ground_state": ["The learned potential PET-MAD, first guess at the structure, which DFT may not use (4 atoms): 9 s on 4 vCPUs (Intel Xeon).", "Our DFT code, r²SCAN+rVV10 single point, 4 runs (4 atoms): from 11 s (256 k-points, light settings) to 25 s (64 k-points, spin-polarised) on 4 vCPUs (AMD EPYC), summing to 74 s.", "Our DFT code, r²SCAN+rVV10 relaxation, 3 runs (4 atoms): from 30 s (338 k-points, spin-polarised, 6 steps) to 63 s (1,728 k-points, spin-polarised, 4 steps) on 16 vCPUs (AMD EPYC), summing to 2.2 min.", "Our DFT code, r²SCAN+rVV10 single point with band energies (4 atoms, 1,728 k-points, bands at 156 k-points, spin-polarised): 36 s on 16 vCPUs (AMD EPYC).", "Our DFT code, r²SCAN+rVV10 single point with density of states (4 atoms, 1,323 k-points, spin-polarised): 30 s on 16 vCPUs (AMD EPYC).", "Our DFT code, r²SCAN+rVV10+SOC single point with density of states (4 atoms, 1,323 k-points): 4.0 min on 16 vCPUs (AMD EPYC).", "Our DFT code, r²SCAN+rVV10+SOC single point with density of states (4 atoms, 1,323 k-points): 22 min on 4 vCPUs (Intel Xeon).", "Together these used 3.5 vCPU-hours."]}}